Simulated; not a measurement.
{"formula": "CeRu4Sb12", "space_group": "Im-3", "property": "the elastic constants, and the bulk, shear and Young's moduli, in a hybrid", "method": {"name": "small strains in a hybrid, starting from the crystal as relaxed in HSEsol", "program": "dft", "run_in": "HSEsol", "as_run": ["There are no reliable elastic constants in HSEsol. A cell's moments in r²SCAN differ between the two k-meshes, so it can't correct for the coarse k-mesh."], "in_general": "The crystal is strained slightly along each independent direction, in the hybrid that relaxed it and its own magnetic order. Each cell's atoms are relaxed on a coarse k-mesh, and r²SCAN's change of stress on a fine one corrects for that, except in a magnetic or correlated insulator, or where a strain nearly closes r²SCAN's gap. The moduli are Hill's means at 0 K. The DFT code relaxes the crystal and each strained cell's atoms, and gives the stresses. Our own scripts combine them and fit the constants."}, "caution": "Some of these results are doubtful; see the notes after them.", "structure": {"cell": {"a": 9.195}, "sites": [["Ce", "2a", 0, 0, 0], ["Ru", "8c", 0.25, 0.25, 0.25], ["Sb", "24g", 0, 0.158, 0.3415]], "relaxed_in": "HSEsol", "starting_structure": "a calculated one from the Materials Project"}, "values": {"bulk_modulus_in_GPa": null, "shear_modulus_in_GPa": null, "Young's_modulus_in_GPa": null}, "notes_on_the_results": {"notes": ["There are no reliable elastic constants in HSEsol. A cell's moments in r²SCAN differ between the two k-meshes, so it can't correct for the coarse k-mesh.", "A linear fit to the stresses all the same gives, in GPa, C₁₁ = 237, C₁₂ = 59.2, C₄₄ = 51.9 (atoms relaxed under strains of about 2%, averaged over magnetic domains). Hill's mean of those gives a bulk modulus of 118 GPa and a shear modulus of 64.5 GPa. These numbers may be far off, and don't count as results."]}, "run_times": {"this_calculation": ["r²SCAN relaxation in a fixed cell for the elastic constants, 7 runs (17 atoms, 8×8×8 k-mesh, spin-polarised): from 7.5 min (4 steps) to 41 min (5 steps) on 16 vCPUs, summing to 2.9 h.", "r²SCAN relaxation in a fixed cell for the elastic constants, with its SCF unconverged (17 atoms, 8×8×8 k-mesh, spin-polarised): 27 min on 16 vCPUs (Intel Xeon).", "HSEsol relaxation in a fixed cell for the elastic constants, 7 runs (17 atoms, 16 k-points, spin-polarised): from 5.3 min (3 steps) to 52 min (4 steps) on 16 vCPUs, summing to 2.6 h.", "HSEsol relaxation in a fixed cell for the elastic constants, with its SCF unconverged, 4 runs (17 atoms, 16 k-points, spin-polarised): 92 s to 3.6 min each on 16 vCPUs, summing to 9.2 min.", "r²SCAN single point for the elastic constants, 13 runs (17 atoms, spin-polarised): from 3.1 min to 12 min (both of those: 16 k-points) on 4 vCPUs, summing to 69 min.", "r²SCAN single point for the elastic constants, 7 runs (17 atoms, 8×8×8 k-mesh, spin-polarised): 3.1 to 11 min each on 16 vCPUs, summing to 50 min.", "HSEsol single point for the elastic constants, with its SCF unconverged, 3 runs (17 atoms, 3×3×3 k-mesh, spin-polarised): 2.0 to 2.5 min each on 16 vCPUs, summing to 6.6 min.", "HSEsol single point for the elastic constants, 6 runs (17 atoms, 3×3×3 k-mesh, spin-polarised): 9.0 to 26 min each on 16 vCPUs, summing to 1.9 h.", "Together these used 148 vCPU-hours."]}}